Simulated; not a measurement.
{"material": "amorphous SiO₂/largely crystalline HfO₂ with an oxide layer of Ho", "family": "dipole layers between amorphous silica and largely crystalline hafnia", "design": {"dopant": "Ho", "codopant": null, "share": 50}, "added_cations_1e14_per_cm2": {"Ho": 7.26}, "method": "Learned potentials made this structure. NEP89 quenched the two films, and PET-MAD relaxed them, and then, with every mass set to 25 u, melted the middle of the stack at 5000 K, held it at 3200 K for 4.5 ps, cooled it to 1400 K in 9 ps and then to 100 K, and relaxed it. r²SCAN in our DFT code at 500 eV (PAW, Γ point, dipole correction) then relaxed it for up to 12 steps, towards 0.12 eV/Å. Atoms tagged 0 stayed where the potentials put them, and those tagged 2 moved as one body. The undoped stacks' and crystalline oxides' values were calculated beforehand in our DFT code, with the same PAW files. A threshold shift is the vacuum step of a blank, which is the same stack with a layer of HfO₂, less this stack's. The learned potential is poor for open 4f shells, so it melted Y in place of Ho, and only the DFT relaxation tells the two apart. There Ho is trivalent, with its 4f electrons held in the core, so their levels are left out of the gap.", "check_against_measurements": "This method missed its check: for six elements, differences between mean shifts were 0.32 V off, where 0.25 was allowed and predicting no change gives 0.44. That supports a large change's direction, and not its size. The other quantities are unchecked. No measured shift was compared for Ho.", "limits": "There is no silicon channel, gate metal or fixed charge, and the layer was put at the interface by hand. The potentials have no explicit long-range electrostatics. PET-MAD's energies favour large dipoles more than r²SCAN's do, so it probably exaggerates differences between layers. The slab's free faces can set its gap. The melt's height is fixed by an assumed volume for each oxide, which the added thickness mostly repeats.", "note": "This is one small glass. Its step scatters from glass to glass by 0.6 to 1.2 V, depending on the layer, so only the mean of many is a prediction. A state's shares are as our DFT code divides it among the atoms, and another division would give other shares.", "caution": "Some of these results are doubtful; see the notes after them.", "zero_of_the_shifts": "The blank only adds HfO₂ to HfO₂, which should shift nothing, yet its vacuum step lies 0.26 ± 0.05 V from that of the stack with no layer, for an unknown cause. So the zero of these shifts is unsure by about that much, and those from the blank were mostly more negative than the measured ones.", "threshold_shift_of_all_cells_V": {"mean": -0.288, "standard_error": 0.065, "cells": 128, "mean_from_the_stack_with_no_layer": -0.023}, "r2SCAN": {"vacuum_step_hafnia_less_silica_eV": -1.309, "slab_gap_eV": 4.404, "highest_filled_state_shares": {"Si": 0.0, "O": 0.93, "Hf": 0.03, "Ho": 0.04}, "lowest_empty_state_shares": {"Si": 0.0, "O": 0.42, "Hf": 0.57, "Ho": 0.01}, "threshold_shift_V": -0.292, "largest_force_left_eV_per_angstrom": 0.094, "dopants": {"Ho": {"effective_coordination_number": 5.03, "oxygen_bond_angstrom": 2.238, "share_of_its_oxygens_on_Si": 0.52, "share_of_its_oxygens_on_Hf": 0.55}}, "Si_O_Si_bridges": 42, "oxygens_on_one_Si": 12, "O_O_bonds": 0}, "structure_from_the_learned_potentials": {"cell_angstrom": [10.5, 10.5, 29.0], "elements": "Si Si Si Si O Si O O O O O O O O Si O Si O O O O Si Si O Si O Si Si O Si O Si O O Si O O Si Si O Si O O O Si O Si O O O O O O O O Si O O O Si O O O O O O Si O O O Si O O O O Hf Hf Hf O O Hf O Hf O Hf O O Hf O O Hf Hf O O Hf Hf O O Hf Hf O O O O Hf O O Hf O Hf O O Hf O O O O O O O Hf O O O O Hf Hf O O O O O Hf Hf O O O O O O O O Hf Hf O O O Ho O O Ho O O Ho Ho O O O Ho Ho O O Ho Ho", "tags": "10110101010010101001100110010000001010010001110011011111001011010101111012222222211112211112212111111122111221212121221211121121221112221212222211111111111111111111", "positions_angstrom": [[6.122, 0.332, 11.17], [0.029, 0.477, 6.233], [3.92, 2.001, 11.591], [1.418, 1.002, 9.856], [0.359, 4.674, 5.594], [0.002, 3.288, 11.097], [9.82, 3.483, 7.616], [9.261, 0.344, 12.519], [0.684, 6.24, 7.803], [6.977, 9.611, 11.951], [0.181, 1.954, 5.581], [3.672, 9.9, 7.885], [0.041, 7.104, 10.207], [10.15, 7.222, 5.605], [4.389, 4.007, 9.51], [7.643, 7.976, 5.683], [10.375, 5.894, 9.173], [6.54, 6.491, 7.481], [8.519, 3.264, 5.313], [5.453, 10.39, 9.787], [3.739, 8.705, 13.286], [5.299, 6.483, 8.493], [2.772, 0.63, 7.284], [7.184, 1.505, 11.18], [8.682, 9.68, 11.643], [7.267, 3.893, 7.535], [9.726, 9.904, 8.754], [7.578, 3.057, 11.347], [4.418, 3.445, 7.984], [9.18, 8.419, 6.109], [9.658, 9.838, 5.434], [4.358, 3.107, 6.414], [4.987, 6.878, 5.402], [2.139, 1.494, 8.512], [9.959, 6.886, 16.457], [1.559, 10.446, 6.441], [1.64, 7.545, 12.141], [0.732, 6.16, 6.173], [6.57, 6.749, 5.892], [5.106, 7.945, 9.151], [3.713, 6.039, 6.065], [9.44, 8.628, 7.728], [3.912, 6.239, 7.669], [4.847, 2.71, 10.433], [4.286, 9.323, 9.334], [6.798, 3.9, 12.46], [8.556, 4.02, 8.49], [9.779, 0.637, 7.678], [4.913, 0.76, 12.205], [10.3, 5.831, 12.634], [2.232, 6.563, 5.672], [0.142, 1.925, 10.246], [5.462, 5.268, 9.552], [9.338, 8.277, 12.14], [7.99, 3.364, 9.815], [0.025, 7.211, 11.847], [7.074, 5.351, 5.242], [8.817, 5.601, 8.813], [1.01, 3.19, 12.342], [9.993, 3.36, 6.004], [0.284, 4.554, 10.104], [2.607, 1.295, 10.936], [3.708, 4.437, 5.717], [0.706, 10.049, 9.527], [3.584, 1.677, 6.325], [10.088, 5.788, 17.707], [7.146, 3.866, 5.91], [3.043, 4.54, 10.168], [3.263, 9.101, 10.6], [8.684, 9.834, 9.999], [2.608, 8.942, 12.14], [5.812, 2.971, 5.68], [5.843, 3.095, 18.587], [0.8, 6.7, 23.705], [7.804, 6.7, 23.698], [4.303, 0.081, 22.227], [6.052, 2.746, 23.328], [7.803, 0.083, 22.229], [6.053, 4.216, 21.935], [9.555, 6.745, 21.742], [9.552, 2.746, 23.334], [7.809, 0.246, 20.068], [4.304, 9.596, 18.106], [7.825, 5.6, 20.06], [10.005, 2.018, 16.377], [6.054, 6.744, 21.742], [9.553, 4.217, 21.944], [4.335, 4.306, 17.669], [7.738, 8.169, 19.357], [4.417, 5.632, 20.03], [7.691, 9.488, 17.612], [7.803, 5.331, 22.225], [7.799, 3.894, 23.755], [0.908, 5.588, 20.083], [0.803, 5.333, 22.23], [6.501, 6.499, 16.025], [5.698, 7.458, 14.532], [9.39, 2.721, 14.681], [7.612, 4.109, 18.745], [2.338, 1.499, 19.638], [0.982, 3.234, 16.652], [6.027, 0.205, 18.035], [2.549, 1.497, 21.745], [2.552, 9.469, 21.944], [9.48, 1.517, 19.621], [0.668, 0.32, 20.127], [2.58, 0.231, 18.122], [0.801, 0.084, 22.231], [6.054, 1.494, 21.745], [6.088, 6.984, 19.478], [2.549, 6.748, 21.747], [9.109, 3.262, 11.944], [4.303, 5.332, 22.226], [4.322, 3.161, 16.15], [4.304, 6.698, 23.701], [6.323, 5.538, 17.962], [9.552, 9.468, 21.939], [4.304, 3.891, 23.753], [4.302, 0.559, 20.042], [6.054, 9.466, 21.938], [6.172, 1.426, 19.684], [3.337, 8.872, 16.532], [6.017, 8.066, 17.543], [0.802, 1.451, 23.706], [6.836, 4.748, 15.099], [1.056, 4.277, 18.315], [2.552, 2.745, 23.331], [0.527, 0.493, 15.552], [7.801, 9.142, 23.755], [0.8, 9.143, 23.756], [9.316, 0.469, 17.797], [7.821, 2.733, 20.137], [2.629, 6.778, 19.618], [2.551, 7.996, 23.332], [4.303, 9.14, 23.755], [0.803, 3.894, 23.758], [9.12, 3.098, 17.949], [7.803, 1.451, 23.704], [1.26, 8.097, 18.976], [4.302, 1.449, 23.7], [2.553, 4.218, 21.942], [9.552, 1.497, 21.748], [6.053, 7.994, 23.328], [9.552, 7.995, 23.328], [2.593, 5.601, 17.958], [0.623, 2.76, 19.599], [3.359, 5.546, 13.72], [3.221, 7.201, 15.055], [4.259, 8.16, 19.487], [4.563, 5.802, 16.16], [1.096, 9.39, 17.079], [3.623, 3.012, 12.772], [0.894, 7.36, 15.84], [5.861, 9.423, 14.032], [2.23, 4.983, 12.083], [8.737, 6.407, 15.5], [2.943, 3.202, 18.756], [7.22, 9.642, 15.699], [8.634, 4.597, 13.866], [0.46, 1.161, 13.423], [9.447, 8.246, 17.286], [1.609, 10.096, 12.583], [9.742, 7.218, 19.53], [4.859, 4.098, 14.326]]}, "structure_after_r2SCAN": {"cell_angstrom": [10.5, 10.5, 29.0], "elements": "Si Si Si Si O Si O O O O O O O O Si O Si O O O O Si Si O Si O Si Si O Si O Si O O Si O O Si Si O Si O O O Si O Si O O O O O O O O Si O O O Si O O O O O O Si O O O Si O O O O Hf Hf Hf O O Hf O Hf O Hf O O Hf O O Hf Hf O O Hf Hf O O Hf Hf O O O O Hf O O Hf O Hf O O Hf O O O O O O O Hf O O O O Hf Hf O O O O O Hf Hf O O O O O O O O Hf Hf O O O Ho O O Ho O O Ho Ho O O O Ho Ho O O Ho Ho", "tags": "10110101010010101001100110010000001010010001110011011111001011010101111012222222211112211112212111111122111221212121221211121121221112221212222211111111111111111111", "positions_angstrom": [[6.162, 0.336, 11.164], [0.029, 0.477, 6.233], [3.985, 2.068, 11.594], [1.471, 0.976, 9.876], [0.359, 4.674, 5.594], [0.112, 3.343, 11.041], [9.82, 3.483, 7.616], [9.27, 0.374, 12.522], [0.684, 6.24, 7.803], [6.996, 9.64, 11.966], [0.181, 1.954, 5.581], [3.672, 9.9, 7.885], [0.023, 7.16, 10.141], [10.15, 7.222, 5.605], [4.415, 4.015, 9.498], [7.643, 7.976, 5.683], [10.37, 5.917, 9.152], [6.54, 6.491, 7.481], [8.519, 3.264, 5.313], [5.506, 10.4, 9.77], [3.773, 8.821, 13.163], [5.299, 6.483, 8.493], [2.772, 0.63, 7.284], [7.219, 1.515, 11.192], [8.689, 9.693, 11.667], [7.267, 3.893, 7.535], [9.726, 9.904, 8.754], [7.67, 3.043, 11.331], [4.418, 3.445, 7.984], [9.18, 8.419, 6.109], [9.658, 9.838, 5.434], [4.358, 3.107, 6.414], [4.987, 6.878, 5.402], [2.139, 1.494, 8.512], [10.433, 7.249, 16.125], [1.559, 10.446, 6.441], [1.738, 7.551, 12.0], [0.732, 6.16, 6.173], [6.57, 6.749, 5.892], [5.13, 7.95, 9.143], [3.713, 6.039, 6.065], [9.44, 8.628, 7.728], [3.912, 6.239, 7.669], [4.9, 2.726, 10.403], [4.338, 9.342, 9.299], [6.919, 3.944, 12.41], [8.556, 4.02, 8.49], [9.779, 0.637, 7.678], [4.953, 0.802, 12.188], [10.46, 5.873, 12.525], [2.232, 6.563, 5.672], [0.213, 1.914, 10.3], [5.487, 5.272, 9.547], [9.412, 8.305, 12.13], [8.026, 3.324, 9.794], [0.113, 7.28, 11.764], [7.074, 5.351, 5.242], [8.817, 5.601, 8.813], [1.118, 3.298, 12.284], [9.993, 3.36, 6.004], [0.328, 4.579, 10.026], [2.656, 1.361, 10.956], [3.708, 4.437, 5.717], [0.72, 10.05, 9.508], [3.584, 1.677, 6.325], [10.582, 6.186, 17.398], [7.146, 3.866, 5.91], [3.07, 4.553, 10.154], [3.272, 9.17, 10.511], [8.7, 9.844, 10.011], [2.638, 8.976, 12.033], [5.812, 2.971, 5.68], [6.445, 3.481, 18.242], [1.371, 7.086, 23.33], [8.374, 7.086, 23.323], [4.874, 0.467, 21.853], [6.623, 3.131, 22.953], [8.374, 0.469, 21.854], [6.623, 4.602, 21.561], [10.126, 7.13, 21.368], [10.123, 3.131, 22.96], [8.368, 0.626, 19.727], [4.894, 9.946, 17.749], [8.396, 5.989, 19.706], [10.6, 2.364, 16.111], [6.625, 7.13, 21.368], [10.124, 4.602, 21.569], [4.896, 4.618, 17.362], [8.305, 8.529, 18.942], [4.978, 5.987, 19.636], [8.23, 9.82, 17.236], [8.374, 5.717, 21.85], [8.37, 4.279, 23.381], [1.452, 5.971, 19.717], [1.374, 5.719, 21.856], [6.958, 6.893, 15.667], [5.949, 7.71, 14.212], [9.688, 2.88, 14.526], [8.212, 4.513, 18.389], [2.904, 1.824, 19.256], [1.522, 3.698, 16.23], [6.593, 0.568, 17.684], [3.12, 1.882, 21.371], [3.122, 9.855, 21.569], [10.041, 1.894, 19.273], [1.228, 0.675, 19.746], [3.13, 0.532, 17.735], [1.372, 0.469, 21.856], [6.625, 1.879, 21.37], [6.634, 7.34, 19.117], [3.12, 7.133, 21.372], [9.213, 3.279, 11.885], [4.874, 5.718, 21.852], [4.876, 3.414, 15.894], [4.875, 7.084, 23.326], [6.914, 5.923, 17.608], [10.122, 9.853, 21.564], [4.874, 4.276, 23.379], [4.872, 0.929, 19.656], [6.624, 9.851, 21.564], [6.75, 1.806, 19.317], [4.065, 9.329, 15.992], [6.472, 8.406, 17.262], [1.373, 1.836, 23.331], [7.214, 5.094, 14.836], [1.577, 4.639, 17.955], [3.123, 3.131, 22.956], [1.034, 0.8, 15.271], [8.372, 9.528, 23.381], [1.37, 9.529, 23.382], [9.75, 0.883, 17.444], [8.399, 3.119, 19.766], [3.177, 7.138, 19.244], [3.122, 8.381, 22.957], [4.874, 9.526, 23.38], [1.374, 4.279, 23.383], [9.775, 3.533, 17.65], [8.374, 1.836, 23.33], [1.828, 8.45, 18.555], [4.873, 1.834, 23.325], [3.124, 4.604, 21.567], [10.123, 1.882, 21.374], [6.624, 8.38, 22.953], [10.122, 8.38, 22.954], [3.112, 5.97, 17.583], [1.207, 3.098, 19.233], [3.665, 5.73, 13.52], [3.599, 7.327, 14.879], [4.772, 8.531, 19.146], [5.056, 6.08, 15.899], [1.716, 9.702, 16.648], [3.762, 3.132, 12.748], [1.39, 7.655, 15.494], [5.769, 9.714, 14.102], [2.36, 5.066, 12.075], [9.179, 6.732, 15.235], [3.468, 3.551, 18.4], [7.562, 9.746, 15.388], [8.936, 4.717, 13.699], [0.544, 1.235, 13.179], [10.027, 8.667, 16.899], [1.551, 10.075, 12.387], [10.31, 7.6, 19.17], [5.238, 4.357, 14.052]]}, "notes_on_the_results": {"known_limit": "Where our DFT code holds a lanthanide's 4f shell in the core, it uses pslibrary's PAW files with an added f projector. That projector was set by agreement with VASP, so a repeat in VASP isn't wholly independent. "}, "run_times": ["melt and quench of 2 cells with the learned potential PET-MAD, 64 runs (164 atoms): 2,412 to 5,199 s each on 4 vCPUs (AMD EPYC, Intel Xeon).", "r²SCAN relaxation in our DFT code, 128 runs (164 atoms): 117 to 1,041 s each on 16 vCPUs (AMD EPYC, Intel Xeon).", "HSE06 single point in our DFT code, 4 runs (164 atoms): 493 to 879 s each on 16 vCPUs (AMD EPYC, Intel Xeon)."]}